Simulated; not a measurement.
{"formula": "SrCrO4", "space_group": "P2_1/c", "property": "orbital make-up of the electronic states", "method": {"name": "r²SCAN, with Löwdin's projections of the states", "program": "our DFT code", "known_error": "In our tests on 61 crystals, our DFT code and VASP agreed within 0.05 eV on a centre and 1 point on a share nine times in ten, but another choice of orbitals often changes a share by 10 to 60% of itself, and typically moves a centre by 0.1 eV, or by 0.3 for an early metal's d and 0.7 for a metal's p."}, "notes": ["Our DFT code projects the states on free atoms' orbitals, made orthogonal by Löwdin's method, and our own script averages over energy, so counts and shares are approximate.", "A shell's centre is the mean energy of the middle 80% of its filled states, over all its element's atoms, and its marks are the means around their 10% and 90% points. Its count includes its share of the bonds, so a formally empty shell has one too.", "What a shell has below the lowest energy that is counted, as in the 2s bands of N, O and F, is left out, so its count can be short.", "Energies are from the valence-band top, and states are counted down to −12 eV. A shell may have gaps between its marks, so its centre is a mean and needn't be a level. Weight in a distant band can pull a mark far out, and the centre too.", "The shares of the highest filled and the lowest empty state are means over any states that are degenerate with them. Those within 0.3 eV can differ, since a flatter band nearby can outweigh that state.", "The rest of the states lies in shells that aren't named, such as most elements' outer s, or in no orbital, as between the atoms. Most metals' empty p shells aren't projected on, so their neighbours' counts and shares take in part of that weight.", "The empty d shell of Sr is projected on for the shares, and not for the counts.", "The d shell of Sr is wide enough to take in part of the neighbours' states, so its weight in the filled states can be too high.", "The remaining notes are on the crystal's structure and ground state.", "In a chromate or an alkali metal's vanadate, the gap in r²SCAN can be too wide, as four were by 15 to 23% in our tests."], "values": {"filled_shells": {"Cr 3d": {"electrons_per_atom": 3.9, "centre_eV": -3.56, "lower_mark_eV": -4.0, "upper_mark_eV": -2.9}, "O 2p": {"electrons_per_atom": 4.8, "centre_eV": -1.94, "lower_mark_eV": -3.8, "upper_mark_eV": -0.3}}, "shares_within_0.3_eV_of_the_valence_band_top_percent": {"O 2p": 98, "Sr 4d": 1, "the rest": 1}, "shares_within_0.3_eV_of_the_conduction_band_bottom_percent": {"Cr 3d": 55, "O 2p": 37, "Sr 4d": 3, "the rest": 5}, "shares_of_the_highest_filled_state_percent": {"O 2p": 98, "the rest": 1}, "shares_of_the_lowest_empty_state_percent": {"Cr 3d": 56, "O 2p": 34, "Sr 4d": 3, "the rest": 8}}, "structure": {"cell": {"a": 6.734, "b": 7.392, "c": 8.595, "beta": 126.57}, "sites": [["Sr", "4e", 0.1709, 0.1578, 0.2731], ["Cr", "4e", 0.3119, 0.6652, 0.1971], ["O", "4e", 0.1199, 0.6618, 0.6197], ["O", "4e", 0.2003, 0.5046, 0.2568], ["O", "4e", 0.33, 0.6019, 0.0238], ["O", "4e", 0.4071, 0.2202, 0.1217]], "relaxed_in": "r²SCAN", "starting_structure": "a measured one from the Crystallography Open Database"}, "ground_state": {"method": "r²SCAN", "program": "our DFT code", "energy_above_hull_meV_per_atom": 0, "magnetic_order": "none"}, "run_times": {"this_property": ["Our DFT code, r²SCAN single point with density of states, 2 runs (24 atoms, 4×4×4 k-mesh, 576-point k-mesh for the density of states): 47 to 52 s each on 16 vCPUs (AMD EPYC).", "Of these, the runs added for the analysis of the shells (methods run: r²SCAN) used 13 vCPU-minutes.", "Of these, the runs added for the analysis of the band edges (methods run: r²SCAN) used 14 vCPU-minutes.", "A calculation may also rest on runs that weren't added for it."]}}